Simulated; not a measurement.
{"formula": "C15H17IO3", "space_group": "P-1", "property": "effective masses", "method": {"name": "r²SCAN+rVV10 without spin–orbit coupling or phonons, as the bare bands' conductivity masses, averaged over each edge's carriers at 300 K", "program": "The DFT code and BoltzTraP2 26.3.1"}, "notes": ["A carrier's mass is the harmonic mean over directions.", "The distance to the next band is the least at one k-point, among the states within 0.1 eV of the edge.", "A density-of-states mass gives the effective density of states at 300 K, and can lie under the conductivity mass where a band isn't parabolic.", "Coordinates of k are in the reciprocal axes of the conventional cell.", "The remaining notes are on the crystal's structure and ground state.", "In a crystal of molecules, the gap in r²SCAN+rVV10 was typically 35 to 45% narrower than by G₀W₀ in our tests."], "structure": {"cell": {"a": 7.907, "b": 8.842, "c": 10.623, "alpha": 73.2, "beta": 86.65, "gamma": 69.78}, "sites": [["C", "2i", 0.0077, 0.453, 0.2308], ["C", "2i", 0.0161, 0.3457, 0.3559], ["C", "2i", 0.1141, 0.6167, 0.5527], ["C", "2i", 0.1353, 0.3945, 0.8052], ["C", "2i", 0.1728, 0.9716, 0.8279], ["C", "2i", 0.2189, 0.7009, 0.998], ["C", "2i", 0.234, 0.7033, 0.3453], ["C", "2i", 0.2542, 0.462, 0.5884], ["C", "2i", 0.2641, 0.3536, 0.7142], ["C", "2i", 0.3095, 0.7957, 0.8882], ["C", "2i", 0.3623, 0.7031, 0.7828], ["C", "2i", 0.3904, 0.1427, 0.1554], ["C", "2i", 0.405, 0.1638, 0.2819], ["C", "2i", 0.4738, 0.7722, 0.6762], ["C", "2i", 0.4782, 0.8061, 0.9441], ["H", "2i", 0.0501, 0.9612, 0.7946], ["H", "2i", 0.1103, 0.4182, 0.162], ["H", "2i", 0.0997, 0.6914, 0.9582], ["H", "2i", 0.1456, 0.3085, 0.903], ["H", "2i", 0.137, 0.0407, 0.9014], ["H", "2i", 0.1749, 0.7674, 0.0726], ["H", "2i", 0.2029, 0.8185, 0.2644], ["H", "2i", 0.234, 0.5989, 0.3098], ["H", "2i", 0.2248, 0.045, 0.744], ["H", "2i", 0.2429, 0.7053, 0.735], ["H", "2i", 0.3105, 0.5737, 0.0458], ["H", "2i", 0.3545, 0.4253, 0.519], ["H", "2i", 0.3643, 0.6755, 0.3925], ["H", "2i", 0.3755, 0.2348, 0.7411], ["H", "2i", 0.4419, 0.57, 0.8275], ["H", "2i", 0.4405, 0.8929, 1.0047], ["H", "2i", 0.4421, 0.3175, -0.0093], ["O", "2i", 0.0945, 0.7356, 0.4362], ["O", "2i", 0.2769, 0.0923, 0.1221], ["O", "2i", 0.4573, 0.7668, 0.5619], ["I", "2i", 0.2212, 0.1065, 0.4187]], "relaxed_in": "r²SCAN+rVV10", "starting_structure": "a measured one from the Crystallography Open Database"}, "values": {"electron_mass_mₑ": 10, "electron_masses_by_direction_mₑ": {"at 16° from the normal to the bc plane": 5.4, "at 17° from b": 16, "at 7° from the normal to the ab plane": 23}, "electron_density_of_states_mass_mₑ": 6.6, "effective_density_of_conduction_states_at_300_K_per_cm3": 4.2e+20, "conduction_bottom_at": "zone-boundary point k = (0, 0, 0.5)", "distance_to_the_next_conduction_band_eV": 0.06, "hole_mass_mₑ": 8.3, "hole_masses_by_direction_mₑ": {"at 8° from b": 5.2, "at 13° from the normal to the bc plane": 8.0, "at 14° from the normal to the ab plane": 22}, "hole_density_of_states_mass_mₑ": 6.5, "effective_density_of_valence_states_at_300_K_per_cm3": 4.1e+20, "valence_top_at": "zone-boundary point k = (0.5, 0, 0)", "distance_to_the_next_valence_band_eV": 0.03}, "ground_state": {"method": "r²SCAN+rVV10", "program": "dft", "energy_above_hull_meV_per_atom": 227, "magnetic_order": "none"}, "notes_on_the_results": {"on_the_method": {"known_error": "We have no test on crystals of molecules or on bands as narrow as its electrons' and holes', whose masses depend strongly on the functional, and whose real carriers often hop as small polarons."}}, "run_times": {"this_property": ["r²SCAN+rVV10 single point with band energies, 4 runs (72 atoms, 18 k-points): from 40 s (bands at 51 k-points) to 2.1 min (bands at 320 k-points) on 16 vCPUs (Intel Xeon), summing to 6.0 min.", "BoltzTraP2, band interpolation and Boltzmann transport (72 atoms, 8 bands, 315 irreducible k-points): 3 s on 4 vCPUs (Intel Xeon).", "Together these used 97 vCPU-minutes."]}}